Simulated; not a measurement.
{"formula": "RhCu6Au2", "space_group": "P6/mmm", "property": "orbital make-up of the electronic states", "method": {"name": "r²SCAN, with Löwdin's projections of the states", "program": "our DFT code", "known_error": "In our tests on 61 crystals, our DFT code and VASP agreed within 0.05 eV on a centre and 1 point on a share nine times in ten, but another choice of orbitals often changes a share by 10 to 60% of itself, and typically moves a centre by 0.1 eV, or by 0.3 for an early metal's d and 0.7 for a metal's p."}, "notes": ["Our DFT code projects the states on free atoms' orbitals, made orthogonal by Löwdin's method, and our own script averages over energy, so counts and shares are approximate.", "A shell's centre is the mean energy of the middle 80% of its filled states, over all its element's atoms, and its marks are the means around their 10% and 90% points. Its count includes its share of the bonds, so a formally empty shell has one too.", "Energies are from the Fermi level, and states are counted down to −12 eV. A shell may have gaps between its marks, so its centre is a mean and needn't be a level. Weight in a distant band can pull a mark far out, and the centre too.", "Densities of states are of both spins, and are converged to about 5%, except beside narrow peaks and in dips. Those at the Fermi level are averaged over about 0.1 eV, so beside a steep edge they take in its tail.", "These states are calculated without spin–orbit coupling, which would split Au 5d.", "The remaining notes are on the crystal's structure and ground state.", "The magnetic orders were compared without spin–orbit coupling, which is strong on Rh, and can change which is lowest."], "caution": "Some of these results are doubtful; see the notes after them.", "values": {"filled_shells": {"Rh 4d": {"electrons_per_atom": 8.5, "centre_eV": -2.26, "lower_mark_eV": -4.6, "upper_mark_eV": -0.5}, "Cu 3d": {"electrons_per_atom": 9.8, "centre_eV": -2.63, "lower_mark_eV": -4.2, "upper_mark_eV": -1.5}, "Au 5d": {"electrons_per_atom": 9.7, "centre_eV": -4.94, "lower_mark_eV": -6.7, "upper_mark_eV": -2.3}}, "states_at_the_fermi_level_per_eV_per_atom": 0.39, "mean_states_per_eV_per_atom_in_ranges_from_the_fermi_level": {"−1.5 to 0 eV": 0.85, "−0.3 to 0 eV": 0.44, "0 to 0.3 eV": 0.37, "0 to 1.5 eV": 0.31}, "shares_at_the_fermi_level_percent": {"Rh 4d": 26, "Cu 3d": 25, "Au 5d": 3, "the rest": 46}, "states_at_the_fermi_level_per_eV_per_atom_of_its_element": {"Rh 4d": 0.94, "Cu 3d": 0.15, "Au 5d": 0.062}}, "structure": {"cell": {"a": 7.219, "c": 2.642}, "sites": [["Rh", "1a", 0, 0, 0], ["Cu", "6k", 0.3287, 0, 0.5], ["Au", "2c", "1/3", "2/3", 0]], "relaxed_in": "r²SCAN", "starting_structure": "a calculated one from the Alexandria database"}, "ground_state": {"method": "r²SCAN", "program": "our DFT code", "energy_above_hull_meV_per_atom": 84, "magnetic_order": "antiferromagnetic", "kind_of_order_is_decided_in_this_method": false}, "notes_on_the_results": {"notes": ["Within 1.5 eV of the Fermi level the density of states, per eV and atom and averaged over about 0.1 eV, is highest (2.06) at the lower end of that range. Within 1.5 eV of the Fermi level it is lowest (0.25) at +1.35 eV.", "The rest of the states lies in shells that aren't named, such as most elements' outer s, or in no orbital, as between the atoms. At the Fermi level it is so large that the named shells are a poor description. Most metals' empty p shells aren't projected on, so their neighbours' counts and shares take in part of that weight.", "The remaining notes are on the crystal's structure and ground state.", "The magnetic order is undecided, since the lowest states are too close to rank with confidence. DFT often gives a metal weak moments that the real one lacks, so this one's may not be real."]}, "run_times": {"this_property": ["Our DFT code, r²SCAN single point with density of states, 2 runs (18 atoms, 1,350-point k-mesh for the density of states, spin-polarised): 83 s (195 k-points) and 2.4 min (800 k-points) on 16 vCPUs (AMD EPYC)."]}}